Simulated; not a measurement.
{"formula": "Zr3N4", "space_group": "R-3m", "property": "band gap", "method": {"name": "HSE06, without phonons or spin–orbit coupling, but for the values that name the coupling", "program": "dft", "known_error": "In our tests on 150 semiconductors to which it gave 1 to 4 eV, HSE06 missed the measured gap by 0.3 eV on average, and was up to about 1 eV too narrow in ionic ones."}, "notes": ["HSE06's band edges were sought on its k-mesh, at points where the ground state's bands lie at or near their edges, and where its own levels pointed to a narrower gap. So a place that symmetry doesn't fix is usually taken from those bands, and is only rough.", "Coordinates of k are in the reciprocal axes of the conventional cell."], "caution": "The crystal's structure or ground state is in some doubt; see the notes after the results.", "values": {"band_gap_eV": 1.92, "gap_type": "indirect", "valence_top_at": "Γ", "conduction_bottom_at": "near k = (0, 0.42, 0.28)", "least_direct_gap_eV": 2.09, "least_direct_gap_at": "Γ", "band_gap_with_spin_orbit_eV": 1.92}, "measured": ["Measured on Zr3N4 (phase not stated): band gap 2.2 eV (approximate value).", "Measured on Zr3N4 (cubic (c-Zr3N4), I-43d): band gap 1.6 eV.", "Measured on Zr3N4 (cubic Th3P4 type, I-43d): band gap 1.6 eV (direct; spectroscopy combined with theory, soft X-ray spectroscopy)."], "structure": {"cell": {"a": 3.432, "c": 25.365}, "sites": [["Zr", "3a", 0, 0, 0], ["Zr", "6c", 0, 0, 0.222], ["N", "6c", 0, 0, 0.1321], ["N", "6c", 0, 0, 0.3782]], "relaxed_in": "r²SCAN", "starting_structure": "a calculated one from the Materials Project"}, "ground_state": {"method": "r²SCAN", "program": "dft", "energy_above_hull_meV_per_atom": 51, "band_gap_eV": 1.38, "magnetic_order": "none"}, "notes_on_the_results": {"notes": ["Spin–orbit coupling doesn't change the gap in r²SCAN on this structure, and so is taken not to change HSE06's.", "The remaining notes are on the crystal's structure and ground state.", "The crystal lies 51 meV per atom above another structure of this formula, one from the Materials Project in space group Pnma."]}, "run_times": {"this_property": ["HSE06 single point with band energies (7 atoms, 200 k-points, bands at 2 k-points): 22 s on 16 vCPUs (AMD EPYC).", "r²SCAN+SOC single point with band energies (7 atoms, 121 k-points, with a search for the band edges over many further k-points): 6 s on 16 vCPUs (AMD EPYC).", "Together these used 7.5 vCPU-minutes.", "Of these, the runs added for a study of the band edges with spin–orbit coupling (methods run: r²SCAN+SOC) used 96 vCPU-seconds.", "A calculation may also rest on runs that weren't added for it."]}}